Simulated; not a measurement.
{"material": "amorphous Nb₅₁Ta₄₉ oxide", "family": "optical oxide films and glasses", "design": {"base": "Ta", "second": "Nb", "second_percent": 51, "third": null, "third_percent": 0, "fourth": null, "fourth_percent": 0}, "nominal_atomic_percent": {"Nb": 14.57, "O": 71.43, "Ta": 14.0}, "method": "One cell of this glass, which learned potentials quenched from the melt and DFT then relaxed. One cell's values scatter about the glass's. Springs kept the hot anions from pairing. So fast a quench leaves more disorder than a real glass has, and the composition may really crystallise or unmix. VASP then calculated the cells in r²SCAN+rVV10 at one k-point, without spin. A learned potential proposes how the ions follow a strain or a field, and directions in which it slides are pinned. That can leave one cell's modulus a fifth too high. The moduli are Voigt's averages, an upper bound. Neighbours are counted within 1.32 times the cation's usual distance to its three nearest anions, and their means are over the cations. The mean bond length averages each kind of bond's median. The formation energy is from the elements' crystals and molecules, with no correction. The electrons' responses are plain r²SCAN's. The spectrum is of independent electrons on a finer mesh, with the empty bands raised by HSE06's shift. Tauc's line is fitted where α is 30,000 to 200,000 per cm, and no gap is given where it ends well below the cells' lowest transitions. The index is at 633 nm, from ε∞ in a finite field, with that spectrum's dispersion.", "check_against_measurements": {"summary": "Against measurements on dense films and bulk glasses of oxides and oxynitrides, this method's mean error, and its root-mean-square error in a change, were: density 1% low and 5% (45 cases); Young's modulus 18% low and 21% (29 cases); index 1% high and 3% (34 cases); dielectric constant κ 3% low and 37% (76 cases); Tauc gap 13% low and 23% (31 cases, and 1 with no value). Over amorphous materials of all sorts, they were 1% high and 2% for 50 bond lengths, and 1% high and 13% for 53 coordination numbers. No formation energy or thermal conductivity was compared.", "properties": {"density": {"bar": "met", "least_change_taken_as_resolved": "12%"}, "Young's modulus": {"bar": "missed, with an error in a change of 21% (23% among films), against a bar of 11% and 64% for predicting no change", "least_change_taken_as_resolved": "26%"}, "refractive index": {"bar": "missed, with an error in a change of 4.1% among films, against a bar of 3.5% and 19% for predicting no change", "least_change_taken_as_resolved": "7%"}, "dielectric constant κ": {"bar": "missed, with an error in a change of 37% (45% among films), against a bar of 15% and 90% for predicting no change", "least_change_taken_as_resolved": "57%"}, "Tauc gap": {"bar": "missed, with an error in a change of 23%, against a bar of 9% and 39% for predicting no change", "least_change_taken_as_resolved": "26%"}, "mean bond length": {"bar": "missed, with an error in a change of 2.7% among films, against a bar of 2% and 22% for predicting no change", "least_change_taken_as_resolved": "4%"}, "mean coordination number": {"bar": "missed, with an error in a change of 13% (15% among films), against a bar of 10% and 69% for predicting no change", "least_change_taken_as_resolved": "17%"}}}, "atoms_in_the_cell": {"Nb": 15, "O": 70, "Ta": 13}, "density_g_per_cm3": 5.488, "youngs_modulus_gpa": 65.493, "mean_coordination": 5.464, "mean_bond_length_angstrom": 1.956, "formation_energy_ev_per_atom": -2.895, "bulk_modulus_gpa": 43.57, "shear_modulus_gpa": 26.208, "failures": [], "structure_from_the_learned_potential": {"cubic_cell_side_angstrom": 11.378, "positions_angstrom": {"Nb": [[8.012, 7.825, 0.333], [5.971, 10.839, 7.883], [9.169, 1.354, 8.88], [7.961, 4.454, 10.386], [7.079, 2.078, 5.736], [2.543, 8.361, 11.174], [2.919, 5.117, 0.653], [9.917, 0.679, 5.343], [1.132, 1.775, 7.514], [3.342, 9.549, 2.353], [3.897, 0.899, 10.056], [3.893, 6.817, 3.797], [5.936, 3.793, 2.277], [3.602, 4.05, 8.305], [10.903, 6.595, 0.178]], "O": [[9.944, 10.789, 8.772], [4.989, 8.242, 2.58], [8.781, 5.394, 8.8], [4.308, 2.6, 9.28], [2.233, 11.059, 2.853], [0.248, 1.651, 1.21], [3.471, 5.028, 10.13], [7.681, 9.477, 10.844], [3.875, 9.55, 0.431], [2.835, 8.37, 3.836], [9.164, 5.101, 4.459], [11.335, 0.32, 6.761], [9.523, 10.218, 5.83], [6.098, 1.983, 2.042], [1.772, 8.873, 1.488], [6.992, 3.551, 3.95], [11.045, 0.448, 3.868], [10.634, 3.266, 3.093], [8.832, 6.106, 11.237], [8.935, 0.869, 10.769], [2.832, 0.958, 0.02], [9.623, 3.564, 0.035], [2.051, 2.161, 5.959], [3.504, 8.1, 6.883], [5.657, 0.65, 10.897], [7.121, 4.26, 0.917], [3.451, 7.726, 9.459], [4.414, 10.702, 8.871], [4.438, 5.848, 8.035], [1.168, 4.611, 4.688], [1.821, 3.617, 8.163], [2.008, 2.505, 3.437], [6.233, 4.939, 9.886], [8.601, 1.297, 6.944], [5.955, 7.69, 8.806], [5.262, 7.83, 5.025], [6.193, 9.304, 6.895], [4.357, 4.057, 1.115], [5.954, 1.115, 7.025], [2.971, 5.891, 2.449], [5.948, 5.794, 3.462], [9.97, 7.966, 7.765], [10.062, 8.219, 0.325], [7.378, 11.269, 8.995], [4.041, 3.581, 6.541], [1.431, 9.019, 9.789], [3.423, 5.664, 5.154], [4.752, 10.947, 2.579], [10.606, 5.033, 6.653], [6.38, 7.119, 11.262], [2.261, 0.9, 8.596], [1.457, 6.701, 0.18], [10.793, 5.481, 1.644], [3.937, 6.868, 0.277], [7.547, 11.248, 1.638], [10.802, 2.127, 8.657], [1.035, 6.673, 7.866], [7.401, 3.786, 6.299], [7.839, 7.227, 4.645], [1.364, 4.027, 0.602], [10.643, 2.5, 5.712], [5.718, 1.324, 4.594], [0.97, 9.384, 7.15], [8.295, 1.181, 4.437], [7.794, 8.082, 2.112], [8.052, 2.844, 9.355], [6.939, 10.077, 4.036], [6.475, 6.064, 6.42], [11.085, 5.8, 9.855], [4.32, 3.579, 3.706]], "Ta": [[10.76, 4.156, 4.872], [10.522, 9.785, 7.374], [4.994, 6.487, 9.998], [1.076, 1.109, 2.791], [7.31, 5.302, 4.87], [2.955, 3.694, 4.884], [2.065, 8.141, 8.088], [10.988, 3.523, 1.246], [6.652, 8.285, 3.691], [10.379, 6.122, 8.122], [7.389, 11.299, 11.165], [5.322, 7.421, 7.02], [6.296, 0.335, 3.101]]}}, "structure_relaxed_by_dft": {"cubic_cell_side_angstrom": 11.376, "positions_angstrom": {"Nb": [[8.014, 7.833, 0.332], [5.961, 10.836, 7.885], [9.148, 1.344, 8.885], [7.955, 4.464, 10.372], [7.069, 2.085, 5.742], [2.559, 8.359, 11.182], [2.908, 5.13, 0.656], [9.906, 0.672, 5.335], [1.123, 1.782, 7.528], [3.35, 9.548, 2.367], [3.897, 0.91, 10.061], [3.905, 6.804, 3.805], [5.93, 3.785, 2.266], [3.602, 4.055, 8.308], [10.894, 6.581, 0.176]], "O": [[9.951, 10.797, 8.781], [4.988, 8.23, 2.572], [8.781, 5.409, 8.802], [4.311, 2.61, 9.292], [2.213, 11.063, 2.79], [0.257, 1.647, 1.164], [3.466, 5.047, 10.129], [7.653, 9.47, 10.83], [3.872, 9.574, 0.443], [2.858, 8.367, 3.857], [9.178, 5.087, 4.411], [11.322, 0.32, 6.751], [9.521, 10.211, 5.827], [6.085, 1.981, 2.043], [1.798, 8.815, 1.522], [6.998, 3.554, 3.945], [11.041, 0.452, 3.862], [10.68, 3.222, 3.089], [8.83, 6.101, 11.244], [8.93, 0.884, 10.779], [2.837, 0.978, 0.037], [9.609, 3.577, 0.016], [2.038, 2.165, 5.971], [3.512, 8.117, 6.883], [5.647, 0.654, 10.914], [7.111, 4.26, 0.895], [3.464, 7.735, 9.467], [4.418, 10.692, 8.884], [4.427, 5.851, 8.018], [1.182, 4.611, 4.689], [1.817, 3.625, 8.164], [2.036, 2.498, 3.441], [6.211, 4.922, 9.859], [8.581, 1.284, 6.935], [5.967, 7.682, 8.805], [5.262, 7.833, 5.029], [6.184, 9.3, 6.894], [4.349, 4.065, 1.116], [5.945, 1.12, 7.034], [2.962, 5.895, 2.449], [5.949, 5.811, 3.465], [9.98, 7.969, 7.776], [10.061, 8.214, 0.31], [7.378, 11.287, 8.999], [4.039, 3.561, 6.547], [1.429, 9.009, 9.799], [3.43, 5.667, 5.174], [4.762, 10.943, 2.626], [10.603, 5.035, 6.639], [6.388, 7.094, 11.264], [2.251, 0.901, 8.607], [1.454, 6.7, 0.178], [10.786, 5.465, 1.648], [3.941, 6.88, 0.289], [7.547, 11.246, 1.643], [10.781, 2.13, 8.638], [1.05, 6.657, 7.87], [7.44, 3.788, 6.298], [7.845, 7.221, 4.65], [1.359, 4.035, 0.594], [10.613, 2.495, 5.699], [5.699, 1.337, 4.605], [0.986, 9.391, 7.154], [8.266, 1.164, 4.427], [7.788, 8.075, 2.113], [8.042, 2.848, 9.348], [6.947, 10.067, 4.052], [6.471, 6.051, 6.413], [11.088, 5.779, 9.855], [4.336, 3.607, 3.708]], "Ta": [[10.764, 4.156, 4.867], [10.534, 9.8, 7.376], [5.008, 6.486, 9.993], [1.067, 1.127, 2.764], [7.321, 5.294, 4.869], [2.957, 3.689, 4.883], [2.072, 8.14, 8.095], [10.979, 3.513, 1.228], [6.653, 8.275, 3.692], [10.393, 6.13, 8.117], [7.378, 11.299, 11.164], [5.32, 7.419, 7.011], [6.319, 0.337, 3.129]]}}, "run_times": ["melt and quench on the learned potential PET-MAD-S 1.6, 4 runs (98 atoms): 4,068 to 7,165 s each on 4 vCPUs (AMD EPYC, Intel Xeon).", "r²SCAN+rVV10 relaxation in VASP, 6 runs (98 atoms): 342 to 1,038 s each on 16 vCPUs (AMD EPYC, Intel Xeon).", "r²SCAN response to a field in VASP, 4 runs (98 atoms): 2,227 to 3,409 s each on 16 vCPUs (AMD EPYC, Intel Xeon).", "r²SCAN+rVV10 force constants in VASP, 4 runs (98 atoms): 567 to 1,196 s each on 16 vCPUs (AMD EPYC, Intel Xeon).", "r²SCAN+rVV10 elastic constants in VASP, 6 runs (98 atoms): 1,061 to 1,947 s each on 16 vCPUs (AMD EPYC, Intel Xeon).", "HSE06 levels in VASP, 4 runs (98 atoms): 211 to 349 s each on 16 vCPUs (AMD EPYC).", "r²SCAN optical spectrum in VASP, 4 runs (98 atoms): 539 to 1,105 s each on 16 vCPUs (AMD EPYC, Intel Xeon).", "r²SCAN response to a field in VASP (again, by damped steps, as the Born charges had missed their sum rule), 2 runs (98 atoms): 4,603 to 6,136 s each on 16 vCPUs (AMD EPYC, Intel Xeon).", "melt and quench on the learned potential PET-MAD-S 1.6 (with VASP's single points, to correct its pressure), 2 runs (98 atoms): 8,163 to 8,286 s each on 4 vCPUs (AMD EPYC)."]}